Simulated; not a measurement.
{"formula": "NaPO3NH3", "space_group": "P6_3", "property": "infrared spectrum", "method": {"name": "r²SCAN, from the harmonic vibrations at Γ and the Born charges", "program": "dft", "known_error": "In our tests of r²SCAN on 200 measured infrared and Raman lines of 41 crystals, half of the frequencies were within 1.6% and nine in ten within 7%, soft ones worst, but no intensity was compared with a measurement."}, "notes": ["By symmetry, the optical modes are 9E2, seen in Raman spectra alone; 8A + 8E1, seen in both Raman and infrared spectra; and 9B, seen in neither.", "Only a few kinds of bond are examined in naming a mode's motion, so it may also stretch others.", "The lines are at their harmonic, transverse frequencies. Stability away from Γ wasn't calculated. Intensities are areas, averaged over directions and for a mole of the formula as it's written. A relative one has the largest as 100, and is null where symmetry forbids the line. Brackets give the direction of the field that is absorbed. Only the main shares of the kinetic energy are given.", "Harmonic stretches of bonds to H lie several per cent above the real ones.", "The remaining notes are on the crystal's structure and ground state.", "The gap in r²SCAN is typically 20 to 30% too narrow, by our tests."], "structure": {"cell": {"a": 5.743, "c": 5.995}, "sites": [["Na", "2a", 0, 0, 0], ["P", "2b", "1/3", "2/3", 0.1901], ["O", "6c", 0.1495, 0.3739, 0.2485], ["N", "2b", "1/3", "2/3", 0.8923], ["H", "6c", 0.1549, 0.6473, 0.8314]], "relaxed_in": "r²SCAN", "starting_structure": "a calculated one from the Materials Project"}, "values": {"infrared_active_lines": 16, "strongest_line_cm-1": 3049, "its_intensity_km_per_mol": 3851, "total_intensity_km_per_mol": 7731, "highest_polar_longitudinal_frequency_cm-1": 3127, "lines": [{"frequency_cm-1": 127, "symmetry": "E2", "relative_intensity": null, "raman_active": true, "kinetic_energy": "O 66%, P 17%"}, {"frequency_cm-1": 157, "symmetry": "B", "relative_intensity": null, "raman_active": false, "kinetic_energy": "O 63%, P 23%", "motion": "shifts PO₃NH₃ groups"}, {"frequency_cm-1": 169, "symmetry": "E2", "relative_intensity": null, "raman_active": true, "kinetic_energy": "Na 87%"}, {"frequency_cm-1": 176, "symmetry": "A (∥ c)", "relative_intensity": 0, "raman_active": true, "kinetic_energy": "O 99%", "motion": "turns PO₃NH₃ groups"}, {"frequency_cm-1": 181, "symmetry": "A (∥ c)", "relative_intensity": 1, "raman_active": true, "kinetic_energy": "Na 80%"}, {"frequency_cm-1": 203, "symmetry": "E1 (⊥ c)", "relative_intensity": 0, "raman_active": true, "kinetic_energy": "O 43%, Na 33%, N 18%"}, {"frequency_cm-1": 214, "symmetry": "B", "relative_intensity": null, "raman_active": false, "kinetic_energy": "O 75%, P 16%", "motion": "turns PO₃NH₃ groups"}, {"frequency_cm-1": 214, "symmetry": "E1 (⊥ c)", "relative_intensity": 7, "raman_active": true, "kinetic_energy": "Na 47%, O 46%"}, {"frequency_cm-1": 237, "symmetry": "E2", "relative_intensity": null, "raman_active": true, "kinetic_energy": "O 43%, N 35%"}, {"frequency_cm-1": 260, "symmetry": "B", "relative_intensity": null, "raman_active": false, "kinetic_energy": "Na 92%"}, {"frequency_cm-1": 368, "symmetry": "E2", "relative_intensity": null, "raman_active": true, "kinetic_energy": "O 52%, N 34%", "motion": "bends PO₃NH₃ groups"}, {"frequency_cm-1": 377, "symmetry": "E1 (⊥ c)", "relative_intensity": 8, "raman_active": true, "kinetic_energy": "O 43%, N 38%, H 17%", "motion": "bends PO₃NH₃ groups"}, {"frequency_cm-1": 490, "symmetry": "B", "relative_intensity": null, "raman_active": false, "kinetic_energy": "O 47%, N 27%, H 18%", "motion": "bends PO₃NH₃ groups"}, {"frequency_cm-1": 495, "symmetry": "A (∥ c)", "relative_intensity": 6, "raman_active": true, "kinetic_energy": "O 55%, N 21%, P 19%", "motion": "bends PO₃NH₃ groups"}, {"frequency_cm-1": 501, "symmetry": "E1 (⊥ c)", "relative_intensity": 3, "raman_active": true, "kinetic_energy": "O 70%, P 22%", "motion": "bends PO₃NH₃ groups"}, {"frequency_cm-1": 507, "symmetry": "E2", "relative_intensity": null, "raman_active": true, "kinetic_energy": "O 73%, P 19%", "motion": "bends PO₃NH₃ groups"}, {"frequency_cm-1": 581, "symmetry": "A (∥ c)", "relative_intensity": 0, "raman_active": true, "kinetic_energy": "H 92%", "motion": "bends PO₃NH₃ groups"}, {"frequency_cm-1": 604, "symmetry": "B", "relative_intensity": null, "raman_active": false, "kinetic_energy": "H 88%", "motion": "bends PO₃NH₃ groups"}, {"frequency_cm-1": 691, "symmetry": "A (∥ c)", "relative_intensity": 5, "raman_active": true, "kinetic_energy": "N 43%, P 38%, H 15%", "motion": "stretches P–N"}, {"frequency_cm-1": 717, "symmetry": "B", "relative_intensity": null, "raman_active": false, "kinetic_energy": "P 40%, N 39%, O 15%", "motion": "stretches P–N"}, {"frequency_cm-1": 989, "symmetry": "A (∥ c)", "relative_intensity": 4, "raman_active": true, "kinetic_energy": "O 93%", "motion": "stretches P–O symmetrically"}, {"frequency_cm-1": 1008, "symmetry": "B", "relative_intensity": null, "raman_active": false, "kinetic_energy": "O 89%", "motion": "stretches P–O symmetrically"}, {"frequency_cm-1": 1050, "symmetry": "E1 (⊥ c)", "relative_intensity": 1, "raman_active": true, "kinetic_energy": "H 70%, O 17%", "motion": "bends PO₃NH₃ groups"}, {"frequency_cm-1": 1050, "symmetry": "E2", "relative_intensity": null, "raman_active": true, "kinetic_energy": "H 77%", "motion": "bends PO₃NH₃ groups"}, {"frequency_cm-1": 1142, "symmetry": "E2", "relative_intensity": null, "raman_active": true, "kinetic_energy": "O 47%, P 44%", "motion": "stretches P–O antisymmetrically"}, {"frequency_cm-1": 1160, "symmetry": "E1 (⊥ c)", "relative_intensity": 37, "raman_active": true, "kinetic_energy": "P 42%, O 41%", "motion": "stretches P–O antisymmetrically"}, {"frequency_cm-1": 1489, "symmetry": "A (∥ c)", "relative_intensity": 3, "raman_active": true, "kinetic_energy": "H 87%", "motion": "bends PO₃NH₃ groups"}, {"frequency_cm-1": 1504, "symmetry": "B", "relative_intensity": null, "raman_active": false, "kinetic_energy": "H 88%", "motion": "bends PO₃NH₃ groups"}, {"frequency_cm-1": 1657, "symmetry": "E2", "relative_intensity": null, "raman_active": true, "kinetic_energy": "H 97%", "motion": "bends PO₃NH₃ groups"}, {"frequency_cm-1": 1662, "symmetry": "E1 (⊥ c)", "relative_intensity": 2, "raman_active": true, "kinetic_energy": "H 96%", "motion": "bends PO₃NH₃ groups"}, {"frequency_cm-1": 3029, "symmetry": "A (∥ c)", "relative_intensity": 22, "raman_active": true, "kinetic_energy": "H 98%", "motion": "stretches N–H symmetrically"}, {"frequency_cm-1": 3048, "symmetry": "E2", "relative_intensity": null, "raman_active": true, "kinetic_energy": "H 90%", "motion": "stretches N–H antisymmetrically"}, {"frequency_cm-1": 3049, "symmetry": "E1 (⊥ c)", "relative_intensity": 100, "raman_active": true, "kinetic_energy": "H 91%", "motion": "stretches N–H antisymmetrically"}, {"frequency_cm-1": 3085, "symmetry": "B", "relative_intensity": null, "raman_active": false, "kinetic_energy": "H 98%", "motion": "stretches N–H symmetrically"}]}, "ground_state": {"method": "r²SCAN", "program": "dft", "energy_above_hull_meV_per_atom": 0, "magnetic_order": "none"}, "notes_on_the_results": {"notes": ["The Born charges, as means over directions and each element's atoms, are 1.15 for Na, 2.96 for P, −1.54 for O, −1.19 for N and 0.57 for H. A line's dipole needn't follow from the mean Born charges, since their principal values run from −2.17 to −1.05 for O and from 0.18 to 1.27 for H."]}, "run_times": {"this_property": ["r²SCAN DFPT Γ-point phonons, permittivity and Born charges with their ground state (18 atoms, 4×4×4 k-mesh, further k-points of its own for the field's response): 21 s on 16 vCPUs (AMD EPYC)."]}}